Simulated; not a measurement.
{"formula": "SrTiO3", "space_group": "Pm-3m", "property": "a dopant's or impurity's charge states, levels and formation energy", "of": {"defect": "P on Sr's site"}, "series": ["Guests on Sr's site in SrTiO3 (Pm-3m)", "P on Sr's site in different crystals"], "results": {"r²SCAN": {"method": {"name": "r²SCAN supercell at one k-point, searched from several starting structures in PBEsol, corrected for its size, and set against HSE06's band edges, with the energies of the states that are stable or nearly so from a larger supercell of 130 atoms", "program": "VASP 6.6.1 for the supercells and the alignment of the band edges, and our DFT code for the host's permittivities, gap in HSE06 and competing phases, with our own scripts for the search, the relaxations and the size correction", "known_error": "As it's run here, against 16 measured levels of s and p elements on a site (12 in Si or Ge), this method was 0.09 eV off on average, or 7% of the gap (34% at worst), where guessing mid-gap is 31% off. That passed our mark. It gave no value for 2 more. The tests of the method as it's run here weren't blind: the calculation, and our rules for which values count, were refined after results on those cases had been seen, though nothing was fitted to them. Formation energies were checked only for 8 interstitial 3d metals in Si, and were 0.43 eV (16%) from measured ones on average, and mostly too low.", "formation_energies": "They are VASP's, all lowered by 0.14 eV, which is our DFT code's difference from it on single points at a charge of +3, each with its own elements. That is because VASP's PAW files here are lighter."}, "values": {"host_band_gap_in_HSE06_eV": 3.33, "stable_charges": [3, 1], "further_charges_may_be_stable": true, "transition_levels": [{"charges": "+3/+1", "above_valence_band_eV": 2.48, "below_conduction_band_eV": 0.85}], "formation_energy_with_fermi_level_at_valence_band_top_eV": {"+3": -5.86, "+1": -0.9}, "formation_energy_with_fermi_level_in_mid_gap_eV": -0.87, "growth_for_these_energies": {"favours_the_defect": "most", "chemical_potentials_from_elements_at_0_K_eV": {"P": -0.18, "Sr": -3.49}, "in_equilibrium_with": ["solid TiP from the Materials Project", "solid Sr₃(PO₄)₂ from the Materials Project", "solid TiO₂ from the Materials Project"]}}, "bader_charges": {"method": "Bader's partition of r²SCAN's density in our DFT code, on VASP's structures and spins, in units of e. They are usually much smaller than formal charges.", "by_the_cell's_charge": {"+3": {"guest": 3.86, "atom_that_it_replaces": 1.63, "nearest_neighbours": [{"element": "O", "count": 4, "mean_charge": -1.54, "in_the_perfect_crystal": -1.32}]}, "+1": {"guest": 2.3, "atom_that_it_replaces": 1.63, "nearest_neighbours": [{"element": "O", "count": 3, "mean_charge": -1.49, "in_the_perfect_crystal": -1.32}]}}}, "second_code": {"method": "Our DFT code repeated the stable states in r²SCAN as single points on VASP's structures and spins, with its own PAW files and its own energies of the elements. It then searched each for a lower electronic state, with the spin free and the atoms held. The structures, the band edges, any change in a larger supercell and any hydrogen-like estimate are taken from the first calculation, so those aren't checked.", "levels_above_valence_band": {"(+3/+1)": {"VASP_eV": 2.48, "dft_eV": 2.53, "difference_as_percent_of_the_gap": 1.3}}, "formation_energy_from_the_elements_in_mid_gap": {"VASP_eV": 2.58, "dft_eV": 2.44, "difference_as_percent": -5.3}, "search_by_charge": {"+3": "It found no state more than 0.05 eV lower.", "+1": "It found no state more than 0.05 eV lower."}}}, "HSE06": {"method": {"name": "HSE06 supercell at one k-point, with the atoms relaxed from where r²SCAN left them after a search in PBEsol, and corrected for its size, with r²SCAN's changes of energy in a larger supercell of 130 atoms", "program": "Our DFT code, after the semilocal runs in VASP 6.6.1, with our own scripts for the search, the relaxations and the size correction", "known_error": "As it's run here, against 18 measured levels of s and p elements on a site (13 in Si or Ge), this method was 0.08 eV off on average, or 9% of the gap (36% at worst), and mostly too high, where guessing mid-gap is 32% off. That passed our mark. The tests of the method as it's run here weren't blind: the calculation, and our rules for which values count, were refined after results on those cases had been seen, though nothing was fitted to them."}, "values": {"host_band_gap_eV": 3.33, "stable_charges": null, "transition_levels": [{"charges": "+3/+1", "above_valence_band_eV": 2.62, "below_conduction_band_eV": 0.71}, {"charges": "+1/0", "above_valence_band_eV": null, "below_conduction_band_eV": null}]}}, "DD-RSH-CAM": {"method": {"name": "DD-RSH-CAM supercell at one k-point, with the atoms relaxed from where r²SCAN left them after a search in PBEsol, and corrected for its size, with r²SCAN's changes of energy in a larger supercell of 130 atoms", "program": "Our DFT code, after the semilocal runs in VASP 6.6.1, with our own scripts for the search, the relaxations and the size correction", "known_error": "As it's run here, against 16 measured levels of s and p elements on a site (13 in Si or Ge), this method was 0.10 eV off on average, or 10% of the gap (42% at worst), and mostly too high, where guessing mid-gap is 31% off. That passed our mark. It gave no value for 2 more. The tests of the method as it's run here weren't blind: the calculation, and our rules for which values count, were refined after results on those cases had been seen, though nothing was fitted to them."}, "values": {"host_band_gap_eV": 4.27, "stable_charges": null, "transition_levels": [{"charges": "+3/+1", "above_valence_band_eV": 3.18, "below_conduction_band_eV": 1.09}, {"charges": "+1/0", "above_valence_band_eV": null, "below_conduction_band_eV": null}]}}}, "agreement": "This defect has no settled list of stable charges in HSE06 or DD-RSH-CAM, so the functionals aren't compared on those, or on whether it has donor or acceptor levels. The one level that can be compared is (+3/+1): r²SCAN, HSE06 and DD-RSH-CAM put it 74%, 79% and 74% of the way up their gaps, and differ by 5% of the gap. Levels that aren't settled in HSE06 and DD-RSH-CAM are left out of this comparison, and may differ more. These results aren't independent: the hybrids start from r²SCAN's structures and spins, or from each other's, and try no other charge, and r²SCAN takes HSE06's band edges.", "formation_energy_from_the_elements_in_mid_gap": {"about": "The guest comes from its element at 0 K, and any atom that it replaces returns to its own, so no compound limits their chemical potentials. The Fermi level is in the middle of HSE06's gap, and each method has its own lowest charge there. The elements have r²SCAN's structures and magnetic orders in each method, but for weak moments and moves worth under 0.05 eV, and any change that r²SCAN found in a larger supercell is added in each. Unless it's noted otherwise, the r²SCAN and rev-vdW-DF2 values are VASP's, shifted by our DFT code's difference from it on single points in r²SCAN. The HSE06 value comes from the same code and supercells as its levels, with no dispersion forces. The rev-vdW-DF2 value comes from single points in VASP on r²SCAN's structures and spins, at each charge within 0.5 eV of the lowest in r²SCAN. HSE06's and rev-vdW-DF2's formation energies haven't been checked against measurements.", "r²SCAN": {"program": "VASP, shifted towards our DFT code", "charge": 3, "energy_eV": 2.44}, "HSE06": {"program": "our DFT code", "charge": 3, "energy_eV": 1.73, "by_charge_with_fermi_level_at_valence_band_top_eV": {"+3": -3.26, "+1": 1.99}}, "rev-vdW-DF2": {"program": "VASP, shifted towards our DFT code", "charge": 3, "energy_eV": 2.76}, "agreement": {"on_the_sign": "they agree", "spread_eV": 1.03, "spread_as_percent_of_the_mean_size": 45}}, "explaining_quantities": {"about": "These are for the first supercell, and the charges that came out stable, except those whose energy is only an estimate. Each functional relaxes from the last one's structure, and stops once it's predicted to gain under 8 meV more (16 in r²SCAN, after its first step), so distances may be a few hundredths of an Å off its own minimum, or still the last one's. One k-point can split bonds that should be equal, by as much as 6% for a soft centre in a narrow gap, and so a splitting of that size doesn't show a real distortion. A guest's move off its site may be false too. Orbitals are Kohn–Sham ones at the supercell's one k-point, which misses the band edges, and count from that functional's own valence-band top with no correction for the cell's charge, so they aren't transition levels. The nearest atoms needn't all be bonded.", "host_band_edges_on_r²SCAN's_structure_with_the_mean_potentials_aligned": {"r²SCAN": {"valence_band_top_eV": 0.0, "conduction_band_bottom_eV": 2.24}, "HSE06": {"valence_band_top_eV": -0.7, "conduction_band_bottom_eV": 2.63}}, "r²SCAN": {"moments_and_shares": "within VASP's atomic spheres", "nearest_atoms_of_the_replaced_atom_Å": {"O": [2.76, 2.76, 2.76, 2.76, 2.76, 2.76, 2.76, 2.76, 2.76, 2.76, 2.76, 2.76]}, "by_charge": {"+3": {"nearest_atoms_Å": {"O": [1.5, 1.56, 1.57, 1.59, 2.8, 2.82, 3.22, 3.49], "Ti": [2.79, 2.8], "Sr": [3.23, 3.42]}, "guest_off_its_site_Å": 1.08, "largest_move_of_a_host_atom_Å": 1.61, "the_cell's_moment_μB": 0, "highest_filled_orbital": {"eV": -0.33, "percent_on_the_guest": 0}, "lowest_empty_orbital": {"eV": 2.67, "percent_on_the_guest": 0}}, "+1": {"nearest_atoms_Å": {"O": [1.66, 1.67, 1.68, 2.82, 2.82, 2.92, 3.24, 3.25, 3.27], "Ti": [2.85, 2.85], "Sr": [3.21]}, "guest_off_its_site_Å": 1.0, "largest_move_of_a_host_atom_Å": 0.65, "the_cell's_moment_μB": 0, "highest_filled_orbital": {"eV": 0.27, "percent_on_the_guest": 38}, "lowest_empty_orbital": {"eV": 2.65, "percent_on_the_guest": 0}}}}, "HSE06": {"moments_and_shares": "Hirshfeld's and Voronoi's, in our DFT code", "nearest_atoms_of_the_replaced_atom_Å": {"O": [2.76, 2.76, 2.76, 2.76, 2.76, 2.76, 2.76, 2.76, 2.76, 2.76, 2.76, 2.76]}, "by_charge": {"+3": {"is_settled": false, "nearest_atoms_Å": {"O": [1.5, 1.57, 1.57, 1.59, 2.82, 2.83, 3.23, 3.5], "Ti": [2.8, 2.81], "Sr": [3.2, 3.43]}, "guest_off_its_site_Å": 1.1, "largest_move_of_a_host_atom_Å": 1.65, "the_cell's_moment_μB": 0, "highest_filled_orbital": {"eV": -0.39, "percent_on_the_guest": 0}, "lowest_empty_orbital": {"eV": 3.93, "percent_on_the_guest": 0}}, "+1": {"is_settled": false, "nearest_atoms_Å": {"O": [1.66, 1.66, 1.67, 2.83, 2.84, 2.91, 3.25, 3.27, 3.27], "Ti": [2.86, 2.87], "Sr": [3.22]}, "guest_off_its_site_Å": 1.01, "largest_move_of_a_host_atom_Å": 0.64, "the_cell's_moment_μB": 0, "highest_filled_orbital": {"eV": 0.43, "percent_on_the_guest": 47}, "lowest_empty_orbital": {"eV": 3.86, "percent_on_the_guest": 0}}}}, "DD-RSH-CAM": {"moments_and_shares": "Hirshfeld's and Voronoi's, in our DFT code", "nearest_atoms_of_the_replaced_atom_Å": {"O": [2.76, 2.76, 2.76, 2.76, 2.76, 2.76, 2.76, 2.76, 2.76, 2.76, 2.76, 2.76]}, "by_charge": {"+3": {"is_settled": false, "nearest_atoms_Å": {"O": [1.49, 1.56, 1.56, 1.58, 2.83, 2.83, 3.24, 3.51], "Ti": [2.79, 2.8], "Sr": [3.19, 3.42]}, "guest_off_its_site_Å": 1.12, "largest_move_of_a_host_atom_Å": 1.68, "the_cell's_moment_μB": 0, "highest_filled_orbital": {"eV": -0.38, "percent_on_the_guest": 0}, "lowest_empty_orbital": {"eV": 4.88, "percent_on_the_guest": 0}}, "+1": {"is_settled": false, "nearest_atoms_Å": {"O": [1.64, 1.65, 1.66, 2.84, 2.84, 2.89, 3.27, 3.28], "Ti": [2.86, 2.86, 3.29], "Sr": [3.19]}, "guest_off_its_site_Å": 1.04, "largest_move_of_a_host_atom_Å": 0.65, "the_cell's_moment_μB": 0, "highest_filled_orbital": {"eV": 0.74, "percent_on_the_guest": 51}, "lowest_empty_orbital": {"eV": 4.8, "percent_on_the_guest": 0}}}}}, "structure": {"host": {"relaxed_in": "r²SCAN", "relaxed_by": "our DFT code", "cell": {"a": 3.907}, "sites": [["Sr", "1a", 0, 0, 0], ["Ti", "1b", 0.5, 0.5, 0.5], ["O", "3c", 0, 0.5, 0.5]], "starting_structure": "a measured one from the Crystallography Open Database"}, "defect_in_r²SCAN": {"supercell_vectors_Å": [[3.907, 7.813, 3.907], [3.907, 3.907, -7.813], [-3.907, 7.813, -3.907]], "the_16_nearest_atoms_from_the_guest_by_charge_Å": {"+3": [["O", -0.01, -0.25, 1.48], ["O", -1.27, 0.63, -0.66], ["O", 1.28, 0.63, -0.65], ["O", 0.01, -1.39, -0.77], ["Ti", 2.14, -1.37, -1.15], ["Ti", -2.13, -1.37, -1.18], ["O", -2.33, -1.34, 0.79], ["O", 2.32, -1.37, 0.83], ["O", 0.01, 2.99, -1.2], ["Sr", 0.03, 0.76, -3.14], ["Sr", -0.02, -3.32, 0.81], ["O", -1.93, 2.78, 0.83], ["O", 1.97, 2.79, 0.84], ["Ti", 1.93, 2.81, -1.14], ["Ti", -1.91, 2.83, -1.13], ["Ti", -2.13, -1.25, 2.63]], "+1": [["O", -0.9, -0.4, -1.33], ["O", -0.9, -0.4, 1.35], ["O", -0.65, 1.55, 0.0], ["O", 0.94, 1.58, -2.14], ["O", 0.93, 1.59, 2.14], ["Ti", -1.09, 1.64, 2.06], ["Ti", -1.07, 1.64, -2.07], ["O", -1.08, -2.72, 0.01], ["Sr", -3.18, -0.42, 0.01], ["O", 2.88, 1.49, -0.01], ["O", 0.92, -2.41, -1.97], ["O", 0.93, -2.45, 1.96], ["Ti", -1.06, -2.46, -1.9], ["Ti", -1.05, -2.45, 1.93], ["O", 2.9, -0.4, 2.11], ["O", 2.95, -0.39, -2.15]]}}}, "notes": {"on all the methods": ["The perfect crystal gains by a distortion that a defect or a carrier set off in another calculation, so it is probably unstable at 0 K. These numbers count from the undistorted form, and a state whose cell has taken up that distortion comes out too low.", "Charges from +3 to +1 were calculated, in a supercell of 60 atoms whose images lie 9.6 Å apart. There, at one mean-value k-point, away from Γ, VASP relaxed 41 defect structures with PBEsol, and then, with r²SCAN, the best at each charge that the defect held. A relaxation stops, often at its first step in the second functional, once it is predicted to gain under 4 meV more in the first or 8 meV in the second (16 after its first step), and that gain is counted. One that runs out of steps may have up to 50 meV left. The size correction (after Kumagai and Oba) uses a static permittivity taken as over 200. In our DFT code's perturbation theory with r²SCAN a polar vibration is imaginary, at 91i cm⁻¹, so the crystal has no static permittivity of its own, and that vibration is taken as real and very soft. Of the structures in PBEsol, 24 began from random distortions, at charges of +3 and +1, and two of these came to no usable end. Where PBEsol left other forms near the best there, the lowest few were relaxed in r²SCAN too. Last, four in PBEsol began from the best structure of a nearby charge. That stage, with its finds carried to nearby charges, lowered the first supercell's own state by 1.07 eV at +3. Since the first supercell's size can decide between close structures, one more of them, at a charge of +1, was relaxed in r²SCAN in a larger one too. No clearly lower state came of that.", "Only the nearest neighbours are listed, so longer bonds may be left out.", "Every value leaves out spin–orbit coupling, which in r²SCAN narrows the host's gap by 0.02 eV (1%).", "The host was relaxed with its symmetry kept. On a coarser k-mesh that both codes took, VASP's gap with the supercell's PAW files differs from our DFT code's in HSE06 by −0.077 eV (−2.3%), and in DD-RSH-CAM by −0.089 eV (−2.1%). The conduction-band bottom is set by our DFT code's gap, so depths below it from VASP's cells would change by as much against VASP's own.", "DD-RSH-CAM's share of exact exchange comes from the electronic permittivity in r²SCAN, and wasn't made self-consistent. Fitted to the screening in the random-phase approximation on r²SCAN's bands, its inverse range is 1.43 Å⁻¹.", "The search can still miss a lower structure. In 91 settled defects of a random sample, twelve further random starting structures at each charge that they held lowered the least energy at some Fermi level by over 0.1 eV in 11, in r²SCAN's first supercell. The median of those falls was 0.4 eV (17% of the gap), and the largest 1.9 eV. Counting unstable charges too, 27 of 424 states fell by over 0.1 eV. This record's values include no such further random structures.", "To scale any error here, 0.1 eV is 3% of this crystal's gap in HSE06. The tests and other runs of ours that the methods' notes cite mostly used earlier builds of the programs."], "on r²SCAN": ["Aligned by the mean electrostatic potential, HSE06's valence-band top lies 0.70 eV below r²SCAN's, and its conduction-band bottom 0.39 eV above r²SCAN's, whose gap is 2.24 eV with the supercell's settings. Unless it is said below, a deep level stays put while those edges move, so its depth changes by that edge's shift.", "With r²SCAN, VASP also relaxed the states that are stable or nearly so in a larger supercell, of 130 atoms whose images lie 12.4 Å apart, and corrected them likewise. That changed their energies by −0.31 eV at +3, −0.28 eV at +2 and −0.19 eV at +1. The results include those changes, while the structures are the first cell's. Any other charge takes the change of the nearest one that was repeated. Counting from the valence-band top, the first cell alone gave (+3/+1) at 2.43 eV; (+1/0) shallow, under 0.01 eV from the conduction-band bottom by a hydrogen-like model. Not all of that is settled. A still larger cell might move the formation energy by up to as much again, either way.", "The level (+3/+1) takes more than one electron at once (negative U), and there the charge +2 lies 0.84 eV higher by a hydrogen-like estimate.", "At a charge of +3, it has 6 O at 1.50 to 2.82 Å, where Sr had 12 O at 2.76 Å (of which 6 O are now 3.22 to 3.88 Å away), and lies 1.1 Å off the site, and one O atom has moved 1.6 Å towards the defect's site. At a charge of +1, it has 6 O at 1.66 to 2.92 Å, where Sr had 12 O at 2.76 Å (of which 6 O are now 3.24 to 3.79 Å away), and lies 1.0 Å off the site.", "No run was made at a negative charge, since the search stops where PBEsol shows no level of the defect's own for more electrons, so such a state isn't ruled out.", "No charge more negative than +1 was calculated. The defect may rearrange again to take more carriers, so which of those are stable isn't known.", "These numbers aren't settled, and are only for information. With the Fermi level at the valence-band top, the formation energy came out at 2.44 eV at a charge of 0. Counted from the valence-band top, the runs put the level (+1/0) at 3.33 eV.", "O₂ is taken as no richer than at 1000 K and 1 bar, and all else is at 0 K. With the Fermi level less than 1.95 eV above the valence-band top its energy is below zero, so it would form until it had pushed the Fermi level back.", "In such a compound of Ti, HSE06's gap may be too wide as well as too narrow, and the levels' depths err with it. The edges' error also passes into the formation energies of charged states, and of those with a shallow or localised carrier.", "The chemical potentials rest on energies at 0 K in r²SCAN, by our DFT code, of the elements, the host and any competing phases, each relaxed within its symmetry and searched for lower magnetic states in small cells. Those phases were picked from lists of known and predicted crystals by earlier calculations and learned potentials' estimates, so one may have been missed. Unmeasured cells that seem to be only the host with a little of the guest weren't counted."], "on HSE06": ["Our DFT code then relaxed the perfect cell and three of the defect's structures in HSE06, on the same lattice. The perfect cell's atoms hardly moved. The valence-band top is the perfect cell's highest level, moved by HSE06's step from its k-point to the true top, and the gap of 3.3 eV is HSE06's by our DFT code.", "The study in r²SCAN has these doubts. No charge more negative than +1 was calculated. The defect may rearrange again to take more carriers, so which of those are stable isn't known. The hybrid started only from its structures, so a level beside a charge of 0 isn't settled here either.", "At each structure's end our DFT code searched for a lower electronic state, with the net spin free. The atoms were held in that search, so it can miss a state that is lower only once they have moved. For the states that count it found none more than 0.03 eV lower.", "With r²SCAN, VASP also relaxed the states that are stable or nearly so in a larger supercell, of 130 atoms whose images lie 12.4 Å apart, and corrected them likewise. That changed their energies by −0.31 eV at +3, −0.28 eV at +2 and −0.19 eV at +1. HSE06 wasn't run in that cell, and its energies at those charges are given the same changes. Any other charge takes the change of the nearest one that was repeated.", "As the Fermi level rises through the gap, the defect's charge seems to go from +3 to +1, then 0. (+3/+1) lies 2.62 eV above the valence-band top and 0.71 eV below the conduction-band bottom. It takes more than one electron at once (negative U), and there the charge +2 lies 0.70 eV higher by a hydrogen-like estimate. (+1/0) is shallow: no supercell had that charge, and a hydrogen-like model with a calculated band mass of 0.89 free-electron masses binds it by under 0.01 eV. No negative state was found to be stable in the gap.", "Counting from the valence-band top, the study from r²SCAN's energies, in the same gap, has (+3/+1) at 2.48 eV; (+1/0) shallow, under 0.01 eV from the conduction-band bottom by a hydrogen-like model. Not all of that study's levels are settled.", "At a charge of +3, it has 6 O at 1.50 to 2.83 Å, where Sr had 12 O at 2.76 Å (of which 6 O are now 3.23 to 3.91 Å away), and lies 1.1 Å off the site, and one O atom has moved 1.6 Å towards the defect's site. At a charge of +1, it has 6 O at 1.66 to 2.91 Å, where Sr had 12 O at 2.76 Å (of which 6 O are now 3.25 to 3.81 Å away), and lies 1.0 Å off the site.", "The defect's own relaxation in HSE06 gained 0.14 eV at +3, 0.12 eV at +2 and 0.11 eV at +1.", "No run was made at a charge of 0, so a deeper state there isn't ruled out. No run was made at a negative charge, since the search stops where PBEsol shows no level of the defect's own for more electrons, so such a state isn't ruled out.", "In such a compound of Ti, HSE06's gap may be too wide as well as too narrow, and the levels' depths err with it."], "on DD-RSH-CAM": ["Our DFT code then relaxed the perfect cell and three of the defect's structures in DD-RSH-CAM, on the same lattice. The perfect cell's atoms hardly moved. The valence-band top is the perfect cell's highest level, moved by DD-RSH-CAM's step from its k-point to the true top, and the gap of 4.3 eV is DD-RSH-CAM's by our DFT code. DD-RSH-CAM's share of exact exchange falls from 100% at short range to 18% at long range, which is the inverse of the crystal's electronic permittivity, and is half way between at 0.3 Å. Where a band edge is made of d levels whose shell isn't full, DD-RSH-CAM's gap can be far too wide: by 1 to 3 eV in the monoxides from MnO to NiO (Liu et al., 2020, J. Phys.: Condens. Matter 32, 015502). In our tests it is 0.7 eV too wide in TiO₂, whose shell is empty, and in LiCoO₂, whose cobalt has no moment, it is 6.5 eV where HSE06 gives 4.2.", "The study in r²SCAN has these doubts. No charge more negative than +1 was calculated. The defect may rearrange again to take more carriers, so which of those are stable isn't known. The hybrid started only from its structures, so a level beside a charge of 0 isn't settled here either.", "At each structure's end our DFT code searched for a lower electronic state, with the net spin free. The atoms were held in that search, so it can miss a state that is lower only once they have moved. For the states that count it found none more than 0.03 eV lower.", "With r²SCAN, VASP also relaxed the states that are stable or nearly so in a larger supercell, of 130 atoms whose images lie 12.4 Å apart, and corrected them likewise. That changed their energies by −0.31 eV at +3, −0.28 eV at +2 and −0.19 eV at +1. DD-RSH-CAM wasn't run in that cell, and its energies at those charges are given the same changes. Any other charge takes the change of the nearest one that was repeated.", "As the Fermi level rises through the gap, the defect's charge seems to go from +3 to +1, then 0. (+3/+1) lies 3.18 eV above the valence-band top and 1.09 eV below the conduction-band bottom. It takes more than one electron at once (negative U), and there the charge +2 lies 1.08 eV higher by a hydrogen-like estimate. (+1/0) is shallow: no supercell had that charge, and a hydrogen-like model with a calculated band mass of 0.89 free-electron masses binds it by under 0.01 eV. No negative state was found to be stable in the gap.", "Counting from the valence-band top, the study from r²SCAN's energies, in HSE06's gap of 3.3 eV, has (+3/+1) at 2.48 eV; (+1/0) shallow, under 0.01 eV from the conduction-band bottom by a hydrogen-like model. That puts (+3/+1) 0.85 eV below HSE06's conduction-band bottom. Not all of that study's levels are settled.", "At a charge of +3, it has 6 O at 1.49 to 2.83 Å, where Sr had 12 O at 2.76 Å (of which 6 O are now 3.24 to 3.93 Å away), and lies 1.1 Å off the site, and one O atom has moved 1.7 Å towards the defect's site. At a charge of +1, it has 6 O at 1.64 to 2.89 Å, where Sr had 12 O at 2.76 Å (of which 6 O are now 3.27 to 3.83 Å away), and lies 1.0 Å off the site.", "The defect's own relaxation in DD-RSH-CAM gained 0.22 eV at +3, 0.19 eV at +2 and 0.16 eV at +1.", "No run was made at a charge of 0, so a deeper state there isn't ruled out. No run was made at a negative charge, since the search stops where PBEsol shows no level of the defect's own for more electrons, so such a state isn't ruled out."]}, "run_times": ["HSE06 single point, with a search for lower states, in our DFT code (60 atoms): 207 s on 8 vCPUs (AMD EPYC).", "HSE06 relaxation, with a search for lower states, in our DFT code, 4 runs (60 atoms): 83 to 2,135 s each on 8 vCPUs (AMD EPYC, Intel Xeon).", "HSE06 band edges of the host in our DFT code (5 atoms): 6 s on 16 vCPUs (AMD EPYC).", "DD-RSH-CAM single point, with a search for lower states, in our DFT code (60 atoms): 386 s on 8 vCPUs (AMD EPYC).", "DD-RSH-CAM relaxation, with a search for lower states, in our DFT code, 4 runs (60 atoms): 120 to 2,882 s each on 8 vCPUs (AMD EPYC, Intel Xeon).", "DD-RSH-CAM band edges of the host in our DFT code (5 atoms): 7 s on 16 vCPUs (AMD EPYC).", "HSE06 single point of a reference in our DFT code, 2 runs (1 to 4 atoms): 17 to 20 s each on 8 vCPUs (AMD EPYC).", "r²SCAN single point, with a search for lower states, in our DFT code, 3 runs (60 atoms): 32 to 71 s each on 8 vCPUs (AMD EPYC, Intel Xeon).", "r²SCAN single point of a reference in our DFT code, 2 runs (1 to 4 atoms): 3 s each on 8 vCPUs (AMD EPYC)."]}